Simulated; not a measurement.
{"formula": "Ba4TiN4", "space_group": "P-1", "property": "point defect", "of": {"defect": "Ba vacancy", "site": ["Ba", "2i", 0.2471, 0.7304, 0.4604]}, "method": {"name": "r²SCAN supercell at one k-point, searched from several starting structures in PBEsol, corrected for its size, and set against HSE06's band edges", "program": "VASP 6.6.1, with our DFT code for the band edges and the permittivity, our DFT code for the search for higher spins, and pydefect 0.10.1 for the correction"}, "notes": ["At a charge of 0 or above, the vacancy's holes can bond the anions around it in many ways. So further starting structures brought those anions together, or moved one towards the empty site. The most promising new structures, if any, were also relaxed in r²SCAN, and count where it finds them clearly lower. A still lower one isn't ruled out.", "The remaining notes are on the crystal's structure and ground state.", "The gap in r²SCAN is typically 20 to 30% too narrow, by our tests."], "caution": "Some of these results are doubtful; see the notes after them.", "values": {"host_band_gap_eV": 1.67, "stable_charges": null, "transition_levels": [{"charges": "+2/-2", "above_valence_band_eV": null, "below_conduction_band_eV": null}], "formation_energy_with_fermi_level_at_valence_band_top_eV": {"+2": null, "+1": 2.5, "-2": 2.84}, "formation_energy_with_fermi_level_in_mid_gap_eV": 1.17, "growth_for_these_energies": {"chemical_potentials_from_elements_at_0_K_eV": {"Ba": -0.55}, "in_equilibrium_with": ["the phases into which the crystal would decompose, in its place", "solid Ba₁₂N₇ from our own calculations", "solid BaN₂ from the Materials Project"]}, "unpaired_electrons": {"+2": 2, "-2": 0}}, "structure": {"cell": {"a": 6.716, "b": 6.79, "c": 9.646, "alpha": 72.2, "beta": 79.42, "gamma": 66}, "sites": [["Ba", "2i", 0.2114, 0.005, 0.0617], ["Ba", "2i", 0.2471, 0.7304, 0.4604], ["Ba", "2i", 0.2697, 0.0766, 0.6542], ["Ba", "2i", 0.2914, 0.5245, 0.8797], ["Ti", "2i", 0.2312, 0.3381, 0.2562], ["N", "2i", 0.035, 0.1746, 0.3177], ["N", "2i", 0.0755, 0.6388, 0.1373], ["N", "2i", 0.4004, 0.3141, 0.4113], ["N", "2i", 0.4591, 0.1807, 0.1267]], "relaxed_in": "r²SCAN", "starting_structure": "a calculated one from the Materials Project"}, "ground_state": {"method": "r²SCAN", "program": "our DFT code", "energy_above_hull_meV_per_atom": 44, "magnetic_order": "none"}, "notes_on_the_results": {"notes": ["Charges from +4 to −2 were calculated, in a supercell of 54 atoms whose images lie 10.7 Å apart. There, at one mean-value k-point, away from Γ, VASP relaxed 29 defect structures with PBEsol, and then, with r²SCAN, the best at each charge that the defect held. A relaxation stops, often at its first step in the second functional, once it is predicted to gain under 4 meV more in the first or 8 meV in the second, and that gain is counted. One that runs out of steps may have up to 50 meV left. The size correction (after Kumagai and Oba) uses a static permittivity of 21 to 31 by axis. Of three sites it is on the one that is lowest at a charge of −2, by 0.31 and 0.60 eV in PBEsol. Its other charges were started only there, and on another site its levels may differ. Of the four sites that Ba has, only three were calculated.", "Aligned by the mean electrostatic potential, HSE06's valence-band top lies 0.43 eV below r²SCAN's, and its conduction-band bottom 0.16 eV above r²SCAN's, whose gap is 1.09 eV with the supercell's settings. Unless it is said below, a deep level stays put while those edges move, so its depth changes by that edge's shift.", "At a charge of −2, one Ba atom nearby moves 1.8 Å, to lie between two empty sites, and then has 5 N at 2.79 to 3.03 Å and 2 Ti at 3.34 to 3.37 Å. At a charge of +2, with two unpaired electrons and 71% of the atoms' spin on one Ti and two N, one N atom nearby moves 3.5 Å, into the empty site, and then has 1 N at 1.22 Å.", "By these energies the crystal can't form from N₂ at 1000 K and 1 bar (−1.03 eV for N), so, of the growths that its competing phases allow, the one that needs the least of that gas is taken, whether or not it is the best. These energies put the crystal 44 meV per atom above its competing phases of other formulas, so it is taken as level with them, which narrows the chemical potentials' range or fixes them.", "Where a closed shell's last filled and first empty orbitals lay close in energy and were at least partly localised, our DFT code relaxed it in r²SCAN both without spin and as a triplet. For the charge of +4, where they lay 0.17 eV apart, the triplet was then relaxed in VASP too, and there it puts a hole into the valence band, and so isn't counted as a state of the defect; its total energy is 0.10 eV lower than the closed shell's. With the true, wider gap the defect might hold such a triplet, so the spin at +4 is unsure in r²SCAN. For the charge of +2, where they lay 0.21 eV apart, the triplet was then relaxed in VASP too, and there it lies 0.43 eV lower than the closed shell, and so takes its place. For the charge of 0, where they lay 0.11 eV apart, the triplet was then relaxed in VASP too, and there it lies 0.47 eV lower than the closed shell, and so takes its place. No state with opposed spins and no net moment was sought.", "For the charge of +4 the higher spin is passed over only for how its spread carriers are counted. With the true, wider gap the defect might hold them otherwise than in r²SCAN, and that spin might then be the lower. So the energy at a charge of +4 turns on that, and isn't settled.", "The following capture's numbers are only for information, and aren't settled, since the energy of one of its two charges isn't. At a charge of +2 the defect can capture an electron from the conduction-band bottom, which frees 1.13 eV. The atoms then move, and give 0.67 eV to phonons, so the emission peaks at 0.47 eV. Of that relaxation, 0.18 eV is the correction for the cell's size, mostly for the ions' polarisation beyond it. The motion and its forces are only those within the cell. By the forces that set off that motion, the phonons' mean energy is 25 meV, and so the Huang–Rhys factor is 27. That makes the band 0.30 eV wide at half its height in the cold, and 0.45 eV at 300 K. The two states' parabolas cross 0.08 eV up, which is the classical barrier to capture without light. Any error in HSE06's gap passes into these energies. This capture is at the level (+2/+1), 0.54 eV above the valence-band top and 1.13 eV below the conduction-band bottom. That isn't among the levels above, since the state at a charge of +1 seems to miss being stable by 0.32 eV (which isn't settled) where it comes nearest. In that state, with one unpaired electron and 55% of the atoms' spin on one Ti, one N atom nearby moves 3.6 Å, into the empty site, and then has 1 N at 1.27 Å.", "This method gives each carrier all of its band edge's move from r²SCAN to HSE06, or none of it, though a carrier may really take a part. Carriers that several atoms near the defect share are given none, which may leave the calculated state too low at a charge of +4, +3, +2 and +1. Carriers in a wide orbital are given all of it, which raises the calculated state by 0.9 eV at a charge of +4, and may be too much. So the energy at a charge of +4, +3 or +2 turns on that, and isn't settled. That leaves the list of stable charges and the level (+2/−2) unsettled.", "These numbers aren't settled, and are only for information. The charges that came out stable are +2 and −2. With the Fermi level at the valence-band top, the formation energy came out at 3.07 eV at a charge of +4, 2.00 eV at +3 and 1.96 eV at +2. Counted from the valence-band top, the runs put the level (+2/−2) at 0.22 eV.", "With the Fermi level less than 0.25 eV below the conduction-band bottom its energy is below zero, so it would form until it had pushed the Fermi level back.", "Each charge's spin was chosen at a k-point that splits degenerate levels, and in PBEsol unless another came close there or a triplet was run as above, so a higher one may be the true one. Only the nearest neighbours are listed, so longer bonds may be left out."], "on_the_method": {"known_error": "This sort of defect wasn't checked systematically, but donors' levels deeper than 0.1 eV were 0.4 eV from measured ones on average, and anion vacancies' 0.6 eV; formation energies were 0.5 eV off for Schottky and Frenkel pairs, nearly all in halides, and a like calculation of neutral oxygen vacancies was 0.8 eV off."}}, "run_times": {"this_property": ["Our DFT code, r²SCAN single point (18 atoms, 24 k-points): 18 s on 4 vCPUs (Intel Xeon).", "Our DFT code, HSE06 single point with band energies (18 atoms, 48 k-points, bands at 1 k-point): 2.6 min on 32 vCPUs (Intel Xeon).", "Our DFT code, r²SCAN single point with band energies (18 atoms, 60 k-points, bands at 4 k-points): 10 s on 16 vCPUs (Intel Xeon).", "Our DFT code, r²SCAN DFPT Γ-point phonons, permittivity and Born charges with their ground state (18 atoms, 75 k-points, further k-points of its own for the field's response): 91 s on 16 vCPUs (AMD EPYC).", "pydefect, finite-size charge corrections, 35 runs: 2 to 4 s each on 4 vCPUs, summing to 1.8 min.", "Our DFT code, r²SCAN relaxation of a supercell's atoms, to compare its spins, 6 runs (53 atoms, 1 k-point): from 1.8 min (4 steps) to 6.7 min (spin-polarised, 6 steps) on 4 vCPUs (Intel Xeon), summing to 24 min.", "Its runs, timed or not, include those on the perfect crystal, and any on an element, but not those behind its hull of competing phases."]}}